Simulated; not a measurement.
{"formula": "Ir2InB", "space_group": "Imm2", "property": "Bader charges", "method": {"name": "r²SCAN, with Bader's analysis of the density", "program": "our DFT code", "known_error": "In our tests on over 100 crystals, our DFT code's and VASP's mean charges of an element differed by 0.01 e in the median, and by about 0.3 e at most, in perchlorates, where our DFT code's match a calculation with all the electrons."}, "notes": ["Sites are numbered by element in the order of the structure's list, and are given only where an element's atoms differ by 0.05 e or more.", "A Bader charge is not an oxidation state: in a salt it's usually smaller, and in an alloy it also counts how the atoms share the space.", "Our own script averages the atoms' charges, and gives any maximum of the density on a bond between two like atoms of a non-metal or metalloid to those atoms.", "Electrons between the atoms, as in an electride, count as an atom's unless the density has a maximum there.", "The values leave out spin–orbit coupling."], "structure": {"cell": {"a": 2.873, "b": 2.931, "c": 13.469}, "sites": [["Ir", "2a", 0, 0, 0], ["Ir", "2b", 0, 0.5, 0.32], ["In", "2a", 0, 0, 0.6415], ["B", "2b", 0, 0.5, 0.8828]], "relaxed_in": "r²SCAN", "starting_structure": "a calculated one from the Alexandria database"}, "values": {"mean_charges_e": {"Ir": -0.47, "In": 0.68, "B": 0.26}, "charges_of_unlike_sites_e": {"Ir1": -0.52, "Ir2": -0.42}, "mean_basin_volumes_Å3": {"Ir": 17.4, "In": 15.5, "B": 6.4}}, "ground_state": {"method": "r²SCAN", "program": "our DFT code", "energy_above_hull_meV_per_atom": 83, "magnetic_order": "none"}, "run_times": {"this_property": ["Our DFT code, r²SCAN single point with Bader charges (4 atoms, 3,888 k-points): 38 s on 4 vCPUs (AMD EPYC)."]}}